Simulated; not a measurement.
{"formula": "BaPtH6", "space_group": "R-3m", "property": "relaxed structure and formation energy", "method": {"name": "r²SCAN", "program": "dft", "known_error": "On compounds other than oxides and halides in our tests, it missed measured formation enthalpies by 0.06 eV per atom and volumes by 1.6% on average. Its competing phases and elements may have used any of our builds. Put on one zero, their energies agreed within 0.13 meV per atom in nine of ten, but about one magnetic run in fifty ended in another state."}, "notes": ["A learned potential took the relaxation's first steps, and DFT finished it. No distortion of lower symmetry was looked for, except any that an order of spins or orbitals brings, so the crystal may be unstable against one.", "The values with spin–orbit coupling rest on a further run, with no atom moved. All the others leave it out.", "The hull is built from a list of measured and predicted phases of these elements, in the same method. Most of those were relaxed by a learned potential and then loosely by DFT, which in a few left the potential's cell as it was.", "In our tests the cohesive energies of 22 transition metals missed by 0.4 eV per atom on average, and a compound carries its elements' errors in proportion.", "The formation energy leaves out zero-point energy, which matters with so much hydrogen.", "The formation energy is relative to bcc Ba, fcc Pt and H₂ molecules.", "Our list of phases has no other structure of this formula, so none was compared.", "The gap in r²SCAN is typically 20 to 30% too narrow, by our tests.", "With spin–orbit coupling a gap in r²SCAN is usually too narrow, so it needn't be nearer the real one than the gap without."], "structure": {"cell": {"a": 5.09, "c": 12.768}, "sites": [["Ba", "3a", 0, 0, 0], ["Pt", "3b", 0, 0, 0.5], ["H", "18h", 0.154, 0.846, 0.4288]], "relaxed_in": "r²SCAN", "before_relaxation": {"source": "a calculated one, made by putting other elements into a structure from the Materials Project or the Crystallography Open Database and relaxing it with the learned potential PET-OMat", "space_group": "R-3m", "cell": {"a": 5.116, "c": 12.92}, "sites": [["Ba", "3a", 0, 0, 0], ["Pt", "3b", 0, 0, 0.5], ["H", "18h", 0.1548, 0.8452, 0.4297]]}}, "values": {"formation_energy_eV_per_atom": -0.55, "energy_above_hull_meV_per_atom": 0, "cohesive_energy_eV_per_atom": 3.27, "band_gap_eV": 3.36, "gap_is_direct": false, "least_direct_gap_eV": 3.56, "density_g_per_cm3": 5.89, "volume_Å3_per_atom": 11.94, "magnetic_order": "none", "formation_energy_with_spin_orbit_eV_per_atom": -0.554, "band_gap_with_spin_orbit_eV": 3.14, "least_direct_gap_with_spin_orbit_eV": 3.52, "dimensions_of_bonding": 3, "is_polar": false, "nearest_neighbours_Å": {"Pt–H": 1.63, "Ba–H": 2.82}, "neighbours": {"Ba": "12 H at 2.82 Å", "Pt": "6 H at 1.63 Å [PtH₆ octahedron]", "H": "1 Pt at 1.63 Å and 2 Ba at 2.82 Å"}, "shortest_distances_of_other_pairs_Å": {"Ba–Pt": 3.63}, "lowest_mixture_of_other_formulas": [{"formula": "BaPtH4", "space_group": "C2/c", "share_of_atoms": 0.75, "formation_energy_eV_per_atom": -0.656, "structure_is_from": "Alexandria"}, {"formula": "H2", "share_of_atoms": 0.25}], "energy_above_that_mixture_meV_per_atom": -59}, "notes_on_the_results": {"notes": ["Through its 12 H, Ba shares edges with 6 Ba and 6 Pt. Through its 6 H, Pt shares edges with 6 Ba.", "The relaxed crystal is itself among the listed phases, one from OQMD.", "No moments survive from a start with parallel spins.", "The band gap is indirect, from Γ to the zone-boundary point k = (0, 0.5, 1). The least direct gap lies at the zone-boundary point k = (0, 0.5, 1). Here k is in the reciprocal axes of the conventional cell."]}, "run_times": {"relaxation_and_ground_state": ["The learned potential PET-MAD, first guess at the structure, which DFT may not use (8 atoms): 10 s on 4 vCPUs (Intel Xeon).", "r²SCAN single point, 3 runs (8 atoms): from 3 s (98 k-points, spin-polarised) to 7 s (432 k-points) on 4 vCPUs, summing to 15 s.", "r²SCAN relaxation (8 atoms, 98 k-points, 6 steps): 11 s on 4 vCPUs (Intel Xeon Platinum 8259CL).", "r²SCAN single point with band energies, 2 runs (8 atoms, 98 k-points): 5 s (bands at 8 k-points) and 7 s (bands at 65 k-points) on 4 vCPUs (Intel Xeon 6975P-C).", "r²SCAN+SOC single point with band energies (8 atoms, 4×4×4 k-mesh, bands at 9 k-points): 10 s on 4 vCPUs (Intel Xeon Platinum 8488C).", "r²SCAN+SOC single point with band energies (8 atoms, 4×4×4 k-mesh, with a search for the band edges over many further k-points): 3 s on 16 vCPUs (AMD EPYC).", "Together these used 4.7 vCPU-minutes."]}}